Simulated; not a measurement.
{"step": "Hf(NH)I* → HfNI* + H*", "face": "HfN(100)", "about": "Part of a network of reactions for the thermal atomic layer deposition of HfN on itself. The slab was cut from the crystal at rev-vdW-DF2's lattice (a = 4.529 Å), and is 6.9 Å thick, with its lowest 50% of atoms held and Hf and N outermost. In rev-vdW-DF2 it had the lowest surface energy of 6 endings with the film's own formula, of 6 low-index faces that aren't polar, each in its smallest cell. In rev-vdW-DF2's tests of this slab with Cl, CO and an adatom, a finer k-mesh than the energies' moved an energy of adsorption by up to 0.02 eV (1.1%), a wider cell (where the site was the same) by 0.01 eV (0.6%), and more held layers by 0.07 eV (3.0%), where the percentages are of those energies' mean size. Its low work function can bring the program's warning of density in the vacuum, but 7.5 Å more vacuum moved the energies of NH₃, NH₂ and Br by at most 0.001 eV (0.1% of their binding). Vibrations are taken on a rigid slab, so by the reduced mass the stretch of a bond to one of its N, other than H's, can be a quarter or more too low.", "method": "Plane-wave PAW DFT in our DFT code. rev-vdW-DF2 made the structures and vibrations, from starts that learned potentials proposed, and r²SCAN+rVV10, optB88-vdW and RPBE are single points on those structures. optB88-vdW is close kin to rev-vdW-DF2, so their agreement shows little, and RPBE has no dispersion, so it binds large fragments too weakly. A star marks what is adsorbed. Each fragment is alone in its cell on a clean face, where a film that grows is crowded and rough. Energies are electronic, with no zero-point energy unless they say so. The slab is Hf40N40, with its lowest 40 atoms held, in a cell of 1.03 nm² by 22.5 Å, with a dipole correction. Its k-mesh is 2×2 shifted for structures and 3×3 for energies, which are extrapolated from a Gaussian smearing of 0.2 eV. Each energy had a search for lower electronic states. rev-vdW-DF2's also tested for a magnet, and the other methods have spin only where it found one. Wavenumbers are with the slab held still, so by the reduced mass the stretch of a bond to one of its atoms is too low, by up to about half where that atom is much the lighter. Reactants and products are each at their lowest found, and apart, from runs that aren't among those timed here. Atoms count as bonded within 1.22 times the sum of their covalent radii plus 0.1 Å, and hollows of different stacking aren't told apart.", "search": "The learned potential PET-MAD began 18 scans and 40 guesses with the bonds half made, and refined the lowest, which it also tried at 24 other places. Another learned potential climbed from 32 copies of the lowest tops. DFT tried 1 of the lowest paths, and a lower one may exist. Moves between sites and conformers are taken to be faster than the step. One calculator jumped between all these structures, which is the likely cause of any warning on its trajectory's energy.", "known_errors": ["Against 15 barriers of small molecules on Ru, Rh, Ir and NiAl, derived from measurements (three are those of functionals that match molecular beams, one of them RPBE), the mean absolute error was 0.41 eV (46% of the mean size) in rev-vdW-DF2, 0.50 (55%) in r²SCAN+rVV10, 0.35 (39%) in optB88-vdW and 0.16 (18%) in RPBE. On average rev-vdW-DF2 put the 7 from the gas 0.56 eV (77%) too low, the 5 splittings on the surface 0.29 eV (31%) too low and the 3 recombinations 0.28 eV (22%) too high. In rev-vdW-DF2, 29 differences between them of over 0.2 eV (0.87 on average) were 58% off, and 86% had the right sign. So rev-vdW-DF2 missed our pass mark (0.2 eV and 25%, with differences under 50% off and 85% right in sign). RPBE met it. Trends between faces are barely tested. No measured case had a halogen, a precursor or a large ligand, or was on Mo or a silicide.", "In all 26 whole reactions that were checked against tabulated enthalpies (of metal halides, carbonyls and RuO₄), all four methods put the way from the gaseous precursor to the film too far uphill, by a mean 1.6 to 1.9 eV a molecule (47% to 57% of the mean size). Their spread doesn't show this error, and how it's shared among the steps is unknown.", "A random 162 steps were searched again on PET-MAD alone, about three times as hard and from another seed. In rev-vdW-DF2 its top was over 0.1 eV lower (about 14% of a typical barrier) in 24, and that much higher in 11. Only 10 of the lower ones were converged saddles that lead to the products, and those were at most 0.5 eV lower.", "As a test of the program alone, VASP made r²SCAN+rVV10 single points on the same structures for 1099 steps of smaller fragments without spin. Its barriers differed from our DFT code's by a mean 0.004 eV (0.6% of their mean size), and by at most 0.03."], "outcome": "The top is a saddle that was converged on DFT's forces, with a negative curvature along its mode. DFT relaxations from its two sides gave the structures before and after it. Those could stop at 0.05 eV/Å, so either may be a shelf and no true minimum.", "top_above_the_reactants_eV": {"rev-vdW-DF2": 1.07, "r²SCAN+rVV10": 1.08, "optB88-vdW": 1.1, "RPBE": 1.09, "range": "0.03 eV, 3% of their mean size (0.03 eV without RPBE)"}, "reaction_energy_eV": {"rev-vdW-DF2": 0.46, "r²SCAN+rVV10": 0.26, "optB88-vdW": 0.32, "RPBE": 0.33, "range": "0.20 eV, 58% of their mean size (0.20 eV without RPBE)", "signs": "agree"}, "rates": {"about": "By transition-state theory, at kT/h over the highest in free energy of the top and the two sides, with no tunnelling, diffusion or count of equivalent paths. Where two fragments meet, a constant is per site, and is to be multiplied by both coverages. The adsorbate's atoms vibrate harmonically on a rigid slab, with imaginary modes and those under 50 cm⁻¹ raised to that, which understates the entropy of what is loosely bound.", "°C": [200, 300, 400], "forward": {"rev-vdW-DF2_zero_point_change_to_the_top_eV": -0.11, "rev-vdW-DF2_prefactor_over_the_top_at_300_°C_per_s": "4.3e+12", "log10_rate_constant_per_s": {"rev-vdW-DF2": [2.4, 4.2, 5.5], "r²SCAN+rVV10": [2.3, 4.1, 5.4], "optB88-vdW": [2.1, 4.0, 5.3], "RPBE": [2.2, 4.1, 5.3], "range": [0.3, 0.2, 0.2], "range_without_RPBE": [0.3, 0.2, 0.2]}}, "backward": {"rev-vdW-DF2_zero_point_change_to_the_top_eV": -0.01, "rev-vdW-DF2_prefactor_over_the_top_at_300_°C_per_s": "5.2e+12", "log10_rate_constant_per_s": {"rev-vdW-DF2": [6.3, 7.4, 8.2], "r²SCAN+rVV10": [4.0, 5.5, 6.6], "optB88-vdW": [4.4, 5.9, 6.9], "RPBE": [4.7, 6.1, 7.1], "range": [2.3, 1.9, 1.6], "range_without_RPBE": [2.3, 1.9, 1.6]}}}, "in_rev-vdW-DF2": {"apart": {"Hf(NH)I*": "Hf to 4 Hf and 1 N; I to 1 Hf; N to 1 Hf", "HfNI*": "Hf to 4 Hf and 1 N; I to 1 Hf; N to 1 Hf", "H*": "H to 1 Hf"}, "along_the_path": {"before": {"eV_against_the_top_on_the_structures_mesh": -1.06, "parting_N3–H4_Å": 1.02, "bonded": "Hf to 4 Hf and 1 N; I to 1 Hf; N to 1 Hf"}, "top": {"eV_against_the_top_on_the_structures_mesh": 0.0, "parting_N3–H4_Å": 1.47, "bonded": "Hf to 4 Hf and 1 N; I to 1 Hf; N to 1 Hf"}, "after": {"eV_against_the_top_on_the_structures_mesh": -1.3, "parting_N3–H4_Å": 2.86, "bonded": "Hf to 4 Hf and 1 N; I to 1 Hf; N to 1 Hf; H to 1 Hf"}}, "at_the_top": {"bonds_to_the_slab_Å": {"Hf1–N(s)": [2.1], "Hf1–Hf(s)": [3.05, 3.12, 3.2, 3.21], "I2–Hf(s)": [3.1], "N3–Hf(s)": [2.07]}, "own_bonds_Å": {"Hf1–I2": 2.92, "Hf1–N3": 1.93, "Hf1–H4": 1.9}, "bader_charge_e": -0.76, "bader_charges_e": {"Hf1": 1.39, "I2": -0.66, "N3": -1.31, "H4": -0.17}, "work_function_eV": {"clean": 2.87, "with_it": 3.71}, "d_band_centre_of_the_bonded_atoms_when_clean_eV": 1.44, "largest_move_of_a_slab_atom_Å": 0.3, "wavenumbers_cm-1": "1254i 27 60 75 85 129 175 205 516 715 756 1591", "structure_Å": "Hf1 0.00 0.00 2.08; I2 1.38 2.39 3.01; N3 -1.04 -1.62 2.15; H4 -1.85 -0.41 1.95; Hf(s) 1.11 2.10 -0.06; Hf(s) 2.13 -1.06 -0.07; Hf(s) -2.04 1.04 -0.04; Hf(s) -1.00 -2.12 0.14; N(s) 0.05 0.00 -0.02"}}, "run_times": ["a search for a fragment's poses with the learned potential PET-MAD (84 atoms): 367 s on 16 vCPUs (AMD EPYC).", "a search for a step's saddles with the learned potential PET-MAD (84 atoms): 342 s on 16 vCPUs (AMD EPYC).", "rev-vdW-DF2 search for a saddle and its ends in our DFT code, with the learned potential PET-MAD choosing the steps (84 atoms): 973 s on 16 vCPUs (Intel Xeon).", "rev-vdW-DF2 relaxation of a slab in our DFT code (80 atoms): 41 s on 16 vCPUs (AMD EPYC).", "rev-vdW-DF2 single point on a slab in our DFT code, with a search for lower electronic states, 3 runs (80 to 84 atoms): 29 to 569 s each on 16 vCPUs (AMD EPYC, Intel Xeon).", "r²SCAN+rVV10 single point on a slab in our DFT code, with a search for lower electronic states, 2 runs (80 to 84 atoms): 348 to 399 s each on 16 vCPUs (AMD EPYC, Intel Xeon).", "optB88-vdW single point on a slab in our DFT code, with a search for lower electronic states, 2 runs (80 to 84 atoms): 79 to 164 s each on 16 vCPUs (AMD EPYC, Intel Xeon).", "RPBE single point on a slab in our DFT code, with a search for lower electronic states, 2 runs (80 to 84 atoms): 51 to 79 s each on 16 vCPUs (AMD EPYC).", "searches for saddles and their ends with a learned potential, and not DFT (84 atoms): 16 s on one shared H100.", "rev-vdW-DF2 force constants of an adsorbate by finite differences in our DFT code (84 atoms): 415 s on 16 vCPUs (AMD EPYC)."]}